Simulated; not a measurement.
{"film": "amorphous Sn–Zn oxide (Sn:Zn = 1:2)", "defect": "an oxygen vacancy", "series": "Oxygen vacancies in amorphous Sn–Zn oxide (Sn:Zn = 1:2), from site to site", "method": "Plane-wave PAW DFT in our DFT code, at the one k-point (¼, ¼, ¼) and at the film's own fixed lattice. r²SCAN found the structures, with the middle of a smooth cutoff at 330 eV in the searches and then at 540 eV. HSE06, DD-PBE0 and HISS are single points at those structures, at 510 eV. DD-PBE0 has 1/ε∞ = 0.269 of exact exchange, by the film's calculated ε∞, and HISS is a double range-separated hybrid. An even number of electrons was relaxed without spin, and then tested for a lower magnetic state in r²SCAN, but in the hybrids only at saddles with a narrow gap. \"HSE06, relaxed\" is no single point, but has each structure converged again in HSE06. At each charge DFT relaxed starting structures about the site, and for a full shell that stayed there a learned potential proposed more. The lowest form at the site was taken, which needn't be the lowest in the cell. Where hops were searched, it then settled, step by step, into any lower minimum that it reaches with its electrons kept, either over less than 0.2 eV or, if that minimum is no hop away, by a way no higher than its lowest hop. Values are for the settled form unless they say otherwise. A vacancy lies at that O site of the perfect film which is left over when all O are matched to those by the least movement, so it can move while trapped electrons stay on some of the same metals. An ionised one often settles at another site, and its main level then includes that move. Annealing, which wasn't done, would let an ionised one find lower sites and the glass close up further about it, and so raise its levels. Where no other start held two electrons, some moved metals or an O by 1 to 3 Å to make room for them, and how fast such a form arises is unknown. A formation energy has the Fermi level at the conduction edge, counts O from ½O₂ and H from ½H₂ at rest, and has Kumagai and Oba's correction for a charge's images. A level (q/q′) is the Fermi level at which those charges tie. Levels are counted from the same method's conduction edge in the perfect cell, with its atoms at rest, so a negative one is in the gap and a positive one in the band. That edge is at Γ, from a 2×2×2 mesh. Electrons that spread over more than a quarter of the atoms are the band's, and give no value. Atoms' shares and charges, lengths and harmonic wavenumbers are r²SCAN's. A free energy adds the ideal gas and three modes for each atom that comes or goes, and no other change in the film's vibrations or edges. To see whether the glass itself had relaxed, each full shell's form was undone, with any missing O put back in the best of up to 25 holes. A form one hop away wasn't, and may include such a gain. It's the end of one of the lowest few hops, and others may end lower. A metal counts as bonded to O and to H within 2.6 and 2.35 Å for Sn and 2.5 and 2.25 Å for Zn. A bond to O is broken or made if it passes that by 0.15 Å on both sides. Coordinates are in Å from the O, the vacant site, the H or the middle of two H.", "film's_making": "The film is modelled by 6 cubic and periodic cells of 154 atoms, with no surface and no hydrogen of their own. They're fully oxidised (Sn at +4, Zn at +2), so no cation dopes them, and they have no carriers. A learned potential cooled each from a melt, at 30 K/ps from 1,900 to 700 K, at no pressure. Its cations began mixed at random, and cells so small can't show whether they would separate. 1 more of this film's cells was dropped for beginning to crystallise. r²SCAN relaxed the cells to zero pressure, though a cube keeps a shear stress, mostly of 1 to 2 GPa, and aged them: it put a vacancy (neutral, and +2) or a proton at each O, or a hydride beside each metal atom, relaxed, undid that and relaxed again, and kept forms that were over 0.04 eV lower with no O–O or metal–metal bond. A wider search can still find lower ones. A sputtered or ALD film isn't made so, and its structure may differ.", "known_errors": "A random sample of defects was repeated, across some tens of amorphous oxides of In or Sn with various other cations. At the same structures, 34 r²SCAN levels differed in VASP by 0.03 eV, and 70 formation energies by 0.05 (root mean squares; 2 and 4% of the gap). From each method's conduction edge, 136 levels lay on average 0.53 eV higher in r²SCAN than in the RPA with G₀W₀'s edge, and 0.38 higher in HSE06 (20 and 14% of G₀W₀'s gap). DD-PBE0's and HISS's differed from the RPA's by 2 and 4% of it (root mean squares), though their gaps are 19 and 23% wider. None of those was a one-electron level, or that of a hydroxyl's own search. The following tests are of the same methods in amorphous In–Ga–Zn oxides, and not in this film. At 34 sites r²SCAN's search was repeated with twice the effort and another seed. Of their 60 forms, 49 kept their energy within 0.05 eV. Seven came out lower, by up to 0.4 eV (about 30% of r²SCAN's gap), and four higher, by up to 0.75. Forms in five compositions were relaxed again in cells eight times as large, in r²SCAN at the lower cutoff and with no new search. Some bare vacancies then gave their electrons to the band, and fell by 0.4 to 1.5 eV (30% of r²SCAN's gap or more), so the small cell can hold forms that a film wouldn't. They were all three neutral ones whose filled level lay within 0.3 eV of the conduction edge, three of 13 from there to 0.7, and seven of nine at +1 within 0.6, but none of 13 deeper forms. With electrons kept at the defect, 39 levels moved by 0.05 eV (root mean square; 4% of that gap), and 81 formation energies by 0.06, but 20 others, in which more than five atoms move over 0.5 Å, by 0.18 (15%). Where the ionised vacancy barely stays at its site, how far it settles depends on the search. ", "lab_check": "Nothing that this method gives for defects in this film has been checked against measurements. Against six measured amorphous oxides with Sn or Mg, HSE06's gaps were on average 31% too narrow, and HISS's and DD-PBE0's 12 and 15% off (root mean squares). What follows is of the same method in oxides of In, Ga and Zn alone. We found no measured thermodynamic level or formation energy of this defect in an amorphous film, so those and their trends with composition are unchecked. In crystalline ZnO, each method makes the vacancy deep, with no stable +1 charge, as is observed. Its filled level's depth there was 32% (1.0 eV) less than its absorption peak's energy in HSE06, which misses our bar of 0.8 eV, and 9 to 11% less in DD-PBE0 and HISS. With no bar set, 53 neutral vacancies' filled levels in amorphous InGaZnO₄ were compared with the mean optical depths of states in two sorts of transistor, which were put down to vacancies only by comparison with DFT. On average HSE06's were 17 and 31% too shallow, DD-PBE0's 36 and 13% too deep, and HISS's within 15%. HSE06's gap of amorphous InGaZnO₄ is 21% under measured ones, and DD-PBE0's and HISS's are 8 to 9% over.", "cell": {"atoms": "Sn22 Zn44 O88", "side_Å": 12.62, "film's_density_g/cm³": 5.98}, "site": "cell 5, site 95 (SnZn2), an O that was chosen at random, apart from its cell's others", "that_O_in_the_perfect_film": {"its_metals_(and_how_many_O_each_has)": "Zn at 1.88 Å (3 O), Zn at 1.93 Å (4 O), Sn at 1.96 Å (5 O)", "Bader_charge_e": -1.29, "electron's_potential_energy_over_the_mean_at_O_eV": 0.09, "atoms_within_3.5_Å_xyz": "O 0.00 0.00 0.00; Zn -1.42 0.27 -1.21; Zn 0.32 1.00 1.62; Sn 1.08 -1.59 -0.41; O -0.42 -2.32 -1.53; O 2.00 1.91 1.09; O 0.73 -0.44 2.88; O -1.31 2.18 1.70; O 1.83 -1.00 -2.27; O 2.84 -1.32 0.49; O -2.80 1.42 -0.61; O 0.57 -3.07 1.00; O -1.25 0.26 -3.07"}, "cell's_gap_eV": {"r²SCAN": 1.12, "HSE06": 2.26, "DD-PBE0": 3.14, "HISS": 3.18, "HSE06, relaxed": 2.33}, "calculated_static_permittivity_in_the_correction": 14.5, "charges": [{"charge": "+2", "starting_structures": "28, of which 4 went to another place or bonding", "film's_change": {"furthest_move": "O by 2.09 Å", "move_over_0.5_Å": "4 O, 1 Zn and 1 Sn", "bonds_broken": "1 Sn–O and 2 Zn–O", "bonds_made": "2 Sn–O and 4 Zn–O"}, "atoms_within_3.5_Å_xyz": "O -0.68 -1.63 -1.19; Zn -1.75 -0.05 -1.24; Zn 0.33 1.13 1.83; Sn 1.27 -2.12 -0.65; O 1.92 1.79 0.99; O 0.73 -0.42 2.84; O -1.33 2.10 1.69; O 2.75 -1.37 0.44; O -2.78 1.30 -0.58; O 1.76 -1.06 -2.38; O 0.50 -3.09 1.06; O -1.24 0.30 -3.08; Zn -0.01 -1.23 -3.24", "formation_energy_eV": {"r²SCAN": 3.42, "HSE06": 3.75, "DD-PBE0": 4.56, "HISS": 4.92, "HSE06, relaxed": 3.84}, "of_which_the_images'_correction_in_r²SCAN_eV": 0.37, "a_lower_form_one_hop_away": {"hop": "the vacancy moves", "barrier_in_r²SCAN_eV": 0.99, "formation_energy_eV": {"r²SCAN": 3.37, "HSE06": 3.6, "DD-PBE0": 4.39, "HISS": 4.58, "HSE06, relaxed": 3.69}}}, {"charge": "+1", "starting_structures": "3, of which 1 gave electrons to the conduction band", "trapped_electrons": {"of_the_highest_filled_level": "Sn with 4 O has 27% (and gains 0.60 e), Zn with 3 O has 6% (and gains 0.11 e)", "closest_of_those_metals": "Sn–Zn at 3.19 Å, against 3.37 in the perfect film"}, "film's_change": {"furthest_move": "Zn by 0.67 Å", "move_over_0.5_Å": "1 Zn and 1 O", "bonds_made": "1 Zn–O"}, "trapped_electrons'_Kohn–Sham_level_eV": {"r²SCAN": -1.19, "HSE06": -1.98, "DD-PBE0": -2.82, "HISS": -2.67, "HSE06, relaxed": -1.9}, "formation_energy_eV": {"r²SCAN": 3.79, "HSE06": 3.96, "DD-PBE0": 4.4, "HISS": 4.82, "HSE06, relaxed": 4.0}, "of_which_the_images'_correction_in_r²SCAN_eV": 0.13}, {"charge": "0", "starting_structures": "26", "trapped_electrons": {"of_the_highest_filled_level": "Sn with 4 O has 22% (and gains 0.93 e), Zn with 3 O has 10% (and gains 0.20 e)", "closest_of_those_metals": "Sn–Zn at 2.74 Å, against 3.37 in the perfect film"}, "film's_change": {"furthest_move": "Zn by 0.66 Å", "move_over_0.5_Å": "1 Zn", "bonds_made": "1 Zn–O"}, "atoms_within_3.5_Å_xyz": "Sn 0.96 -1.16 -0.19; Zn 0.36 0.92 1.50; Zn -1.75 -0.25 -1.41; O -0.73 -1.94 -1.44; O -1.21 2.14 1.64; O 1.99 1.92 1.05; O -2.63 1.21 -0.63; O 1.76 -0.96 -2.19; O 0.71 -0.43 2.88; O 0.54 -2.97 0.97; O 2.91 -1.31 0.48; O -1.27 0.27 -3.17", "trapped_electrons'_Kohn–Sham_level_eV": {"r²SCAN": -0.94, "HSE06": -1.68, "DD-PBE0": -2.5, "HISS": -2.27, "HSE06, relaxed": -1.73}, "formation_energy_eV": {"r²SCAN": 3.07, "HSE06": 2.9, "DD-PBE0": 2.95, "HISS": 3.37, "HSE06, relaxed": 2.9}, "a_lower_form_one_hop_away": {"hop": "the vacancy moves", "barrier_in_r²SCAN_eV": 1.33, "formation_energy_eV": {"r²SCAN": 2.87, "HSE06": 2.65, "DD-PBE0": 2.69, "HISS": 2.98, "HSE06, relaxed": 2.65}}}], "level_(+2/0)_from_the_conduction_edge_eV": {"r²SCAN": -0.17, "HSE06": -0.43, "DD-PBE0": -0.81, "HISS": -0.78, "HSE06, relaxed": -0.47}, "that_level_with_the_lower_forms_one_hop_away_eV": {"r²SCAN": -0.25, "HSE06": -0.47, "DD-PBE0": -0.85, "HISS": -0.8, "HSE06, relaxed": -0.52}, "stable_charge_at_the_conduction_edge,_before_any_hop": {"r²SCAN": "0", "HSE06": "0", "DD-PBE0": "0", "HISS": "0", "HSE06, relaxed": "0"}, "those_methods_agree_on_it": true, "levels_with_every_charge_at_the_chosen_site_eV": {"(+2/+1)": {"r²SCAN": 0.37, "HSE06": 0.21, "DD-PBE0": -0.16, "HISS": -0.1, "HSE06, relaxed": 0.16}, "(+1/0)": {"r²SCAN": -0.71, "HSE06": -1.06, "DD-PBE0": -1.45, "HISS": -1.45, "HSE06, relaxed": -1.1}}, "correlation_energy_U_there,_the_second_electron's_level_less_the_first's_eV": {"r²SCAN": -1.08, "HSE06": -1.27, "DD-PBE0": -1.3, "HISS": -1.35, "HSE06, relaxed": -1.26}, "notes": ["At charge +2, the film doesn't go back once the defect is undone, but in r²SCAN stays 0.42 eV over where it began."], "note_on_the_runs": "A run of rough relaxations has up to four, with the time of all and the steps of the longest.", "run_times": ["rough r²SCAN relaxations of a search, in our DFT code, 26 runs (153 to 154 atoms): 90 to 956 s each on 4 vCPUs (AMD EPYC, Intel Xeon).", "relaxations with a learned potential, and not DFT, 2 runs (153 atoms): 6 s each on one shared H100.", "r²SCAN relaxation and single point, in our DFT code, 5 runs (153 to 154 atoms): 151 to 696 s each on 8 vCPUs (AMD EPYC, Intel Xeon).", "single points in HSE06, DD-PBE0, HISS, with the search for lower states, in our DFT code, 4 runs (153 to 154 atoms): 35 to 121 s each on one H100.", "HSE06 relaxation and single point, in our DFT code, 4 runs (153 to 154 atoms): 19 to 52 s each on one H100.", "the molecule O₂ in each method, in our DFT code (2 atoms): 188 s on 8 vCPUs (Intel Xeon).", "r²SCAN force constants by finite differences, in our DFT code (154 atoms): 574 s on 8 vCPUs (Intel Xeon).", "single points in r²SCAN, HSE06, DD-PBE0, HISS, with the search for lower states, in our DFT code (154 atoms): 103 s on one H100.", "single points in HSE06, with the search for lower states, in our DFT code (154 atoms): 34 s on one H100."]}